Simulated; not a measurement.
{"formula": "Ba2SeICl", "space_group": "P3m1", "property": "refractive index and optical absorption", "method": {"name": "r²SCAN+rVV10 by independent particles, moved to HSE06's gap, without excitons, local fields, phonons or spin–orbit coupling", "program": "dft", "known_error": "In our tests on 54 crystals with direct gaps over 1.2 eV, it missed the refractive index measured below the gap by 3% on average, while Abbe numbers were about a quarter too high, and absorption near the edge was often only half the measured."}, "notes": ["If p, d or f levels of I form a band edge, spin–orbit coupling mixes them, which can shrink the spread between polarisations.", "The onsets share the error of HSE06's gap. In our tests on 150 semiconductors to which it gave 1 to 4 eV, HSE06 missed the measured gap by 0.3 eV on average, and was up to about 1 eV too narrow in ionic ones.", "The remaining notes are on the crystal's structure and ground state.", "The gap in r²SCAN+rVV10 is typically 20 to 30% too narrow, by our tests."], "caution": "Some of these results are doubtful; see the notes after them.", "values": {"refractive_index_at_long_wavelengths": 1.97, "electronic_permittivity": 3.89, "refractive_index_at_589_nm": 2.04, "refractive_index_at_589_nm_by_polarisation": {"across c": 2.04, "along c": 2.06}, "birefringence_at_long_wavelengths": 0.013, "birefringence_at_589_nm": 0.023, "abbe_number": 19, "onset_of_direct_absorption_at_1_per_μm_eV": 4.03, "onset_above_band_gap_eV": 0.1, "onset_of_direct_absorption_at_10_per_μm_eV": 4.21, "direct_absorption_at_589_nm_per_μm": 0, "efficiency_of_an_ideal_solar_cell_0.5_μm_thick_by_direct_absorption_percent": 0.0}, "structure": {"cell": {"a": 5.272, "c": 8.117}, "sites": [["Ba", "1a", 0, 0, 0], ["Ba", "1b", "1/3", "2/3", 0.4661], ["Se", "1a", 0, 0, 0.3782], ["I", "1c", "2/3", "1/3", 0.7517], ["Cl", "1b", "1/3", "2/3", 0.069]], "relaxed_in": "r²SCAN+rVV10", "starting_structure": "a calculated one from the Alexandria database"}, "ground_state": {"method": "r²SCAN+rVV10", "program": "dft", "energy_above_hull_meV_per_atom": 127, "magnetic_order": "none"}, "notes_on_the_results": {"notes": ["Every transition is moved up by 0.50 eV, which makes the least direct gap 3.98 eV, as in HSE06. The band gap in HSE06 is 3.94 eV, and without phonons nothing is absorbed between the two.", "The transition across r²SCAN+rVV10's least direct gap, at Γ, is allowed: its Kane energy 2|p|²/m is 1.87 eV, as a mean over polarisations (0.00 across c and 5.6 along c).", "Some polarisation reaches 1 per μm at 3.98 eV, and at 4.10 eV all of them do, a spread of 0.12 eV. By axis, it is first reached at 4.10 eV across c and 3.98 eV along c.", "Up to 11 eV, the mean ε₂, smoothed by 0.1 eV, has peaks of 1.9 at 4.4 eV, 5.0 at 5.4 eV, 5.7 at 6.4 eV and 5.6 at 7.9 eV.", "Spin–orbit coupling, which is left out, narrows the least direct gap by 0.06 eV, and may move the onsets by as much."]}, "run_times": {"this_property": ["HSE06 single point with band energies (5 atoms, 36 k-points, bands at 5 k-points): 14 s on 16 vCPUs (Intel Xeon).", "r²SCAN+rVV10 single point with independent-particle optics (5 atoms, 108 k-points, 74 bands, k·p interpolation between the k-points): 25 s on 4 vCPUs (Intel Xeon).", "r²SCAN+rVV10 single point with independent-particle optics (5 atoms, 108 k-points, 1 k-point for the optics, 24 empty bands): 21 s on 4 vCPUs (Intel Xeon).", "Together these used 6.8 vCPU-minutes."]}}